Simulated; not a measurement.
{"step": "SiH4* → SiH3* + H*", "face": "Mo(110)", "about": "Part of a network of reactions for the thermal atomic layer deposition of Mo on itself. The slab was cut from the crystal at rev-vdW-DF2's lattice (a = 3.149 Å), and is 6.7 Å thick, with its lowest 50% of atoms held. In rev-vdW-DF2's tests of this slab with Cl, CO and an adatom, a finer k-mesh than the energies' moved an energy of adsorption by up to 0.03 eV (1.5%), a wider cell (where the site was the same) by 0.02 eV (0.8%), and more held layers by 0.02 eV (0.9%), where the percentages are of those energies' mean size. ", "method": "Plane-wave PAW DFT in our DFT code. rev-vdW-DF2 made the structures and vibrations, from starts that learned potentials proposed, and r²SCAN+rVV10, optB88-vdW and RPBE are single points on those structures. optB88-vdW is close kin to rev-vdW-DF2, so their agreement shows little, and RPBE has no dispersion, so it binds large fragments too weakly. A star marks what is adsorbed. Each fragment is alone in its cell on a clean face, where a film that grows is crowded and rough. Energies are electronic, with no zero-point energy unless they say so. The slab is Mo64, with its lowest 32 atoms held, in a cell of 1.12 nm² by 22.5 Å, with a dipole correction. Its k-mesh is 2×2 shifted for structures and 3×3 for energies, which are extrapolated from a Gaussian smearing of 0.2 eV. Each energy had a search for lower electronic states. rev-vdW-DF2's also tested for a magnet, and the other methods have spin only where it found one. Wavenumbers are with the slab held still, so by the reduced mass the stretch of a bond to one of its atoms is too low, by up to about half where that atom is much the lighter. Reactants and products are each at their lowest found, and apart, from runs that aren't among those timed here. For a metal complex that any cycle doses, a whole silane, H2, O2, O3 and N2O, that is only among the forms in which it lands from the gas. Free molecules and solids were relaxed in rev-vdW-DF2 too, in cells and meshes of their own, and each method has one cutoff for them and the slab. Atoms count as bonded within 1.22 times the sum of their covalent radii plus 0.1 Å, and hollows of different stacking aren't told apart.", "search": "The learned potential PET-MAD began 18 scans and 40 guesses with the bonds half made, and refined the lowest. DFT tried 1 of the lowest paths, and a lower one may exist. Moves between sites and conformers are taken to be faster than the step. One calculator jumped between all these structures, which is the likely cause of any warning on its trajectory's energy.", "known_errors": ["Against 15 barriers of small molecules on Ru, Rh, Ir and NiAl, derived from measurements (three are those of functionals that match molecular beams, one of them RPBE), the mean absolute error was 0.41 eV (46% of the mean size) in rev-vdW-DF2, 0.50 (55%) in r²SCAN+rVV10, 0.35 (39%) in optB88-vdW and 0.16 (18%) in RPBE. On average rev-vdW-DF2 put the 7 from the gas 0.56 eV (77%) too low, the 5 splittings on the surface 0.29 eV (31%) too low and the 3 recombinations 0.28 eV (22%) too high. In rev-vdW-DF2, 29 differences between them of over 0.2 eV (0.87 on average) were 58% off, and 86% had the right sign. So rev-vdW-DF2 missed our pass mark (0.2 eV and 25%, with differences under 50% off and 85% right in sign). RPBE met it. Trends between faces are barely tested. No measured case had a halogen, a precursor or a large ligand, or was on Mo or a silicide.", "A random 162 steps were searched again on PET-MAD alone, about three times as hard and from another seed. In rev-vdW-DF2 its top was over 0.1 eV lower (about 14% of a typical barrier) in 24, and that much higher in 11. Only 10 of the lower ones were converged saddles that lead to the products, and those were at most 0.5 eV lower.", "As a test of the program alone, VASP made r²SCAN+rVV10 single points on the same structures for 1099 steps of smaller fragments without spin. Its barriers differed from our DFT code's by a mean 0.004 eV (0.6% of their mean size), and by at most 0.03."], "outcome": "In DFT a rough band between a minimum of the reactants and one of the products showed no saddle above both, so the top is the highest minimum on it.", "top_above_the_reactants_eV": {"rev-vdW-DF2": 0.0, "r²SCAN+rVV10": 0.0, "optB88-vdW": 0.0, "RPBE": 0.0, "range": "0.00 eV, of values near zero (0.00 eV without RPBE)"}, "top_above_the_free_molecule_eV": {"rev-vdW-DF2": -2.45, "r²SCAN+rVV10": -2.78, "optB88-vdW": -2.26, "RPBE": -1.83, "range": "0.95 eV, 41% of their mean size (0.52 eV without RPBE)", "signs": "agree"}, "reaction_energy_eV": {"rev-vdW-DF2": -0.37, "r²SCAN+rVV10": -0.39, "optB88-vdW": -0.36, "RPBE": -0.36, "range": "0.03 eV, 8% of their mean size (0.03 eV without RPBE)", "signs": "agree"}, "rates": {"about": "By transition-state theory, at kT/h over the highest in free energy of the top and the two sides, with no tunnelling, diffusion or count of equivalent paths. Where two fragments meet, a constant is per site, and is to be multiplied by both coverages. The adsorbate's atoms vibrate harmonically on a rigid slab, with imaginary modes and those under 50 cm⁻¹ raised to that, which understates the entropy of what is loosely bound.", "°C": [200, 300, 400], "forward": {"rev-vdW-DF2_zero_point_change_to_the_top_eV": 0.0, "rev-vdW-DF2_prefactor_over_the_top_at_300_°C_per_s": "1.2e+13", "log10_rate_constant_per_s": {"rev-vdW-DF2": [13.0, 13.1, 13.1], "r²SCAN+rVV10": [13.0, 13.1, 13.1], "optB88-vdW": [13.0, 13.1, 13.1], "RPBE": [13.0, 13.1, 13.1], "range": [0.0, 0.0, 0.0], "range_without_RPBE": [0.0, 0.0, 0.0]}}, "backward": {"rev-vdW-DF2_zero_point_change_to_the_top_eV": 0.03, "rev-vdW-DF2_prefactor_over_the_top_at_300_°C_per_s": "1.0e+13", "log10_rate_constant_per_s": {"rev-vdW-DF2": [8.7, 9.5, 10.1], "r²SCAN+rVV10": [8.4, 9.3, 9.9], "optB88-vdW": [8.7, 9.5, 10.1], "RPBE": [8.7, 9.5, 10.1], "range": [0.3, 0.2, 0.2], "range_without_RPBE": [0.3, 0.2, 0.2]}}, "from_the_gas": {"about": "Of an ideal gas that is trapped at every collision, and then either leaves or takes this step, on 15 sites a nm².", "collisions_per_site_and_s_at_10_Pa": [14000.0, 13000.0, 12000.0], "log10_chance_per_collision": {"rev-vdW-DF2": [0.0, 0.0, 0.0], "r²SCAN+rVV10": [0.0, 0.0, 0.0], "optB88-vdW": [0.0, 0.0, 0.0], "RPBE": [0.0, 0.0, 0.0], "range": [0.0, 0.0, 0.0], "range_without_RPBE": [0.0, 0.0, 0.0]}}}, "in_rev-vdW-DF2": {"apart": {"SiH4*": "Si to 3 Mo; H to 1 Mo (×3)", "H*": "H to 3 Mo", "SiH3*": "Si to 3 Mo; H to 1 Mo (×2)"}, "along_the_path": {"before": {"eV_against_the_top_on_the_structures_mesh": 0.0, "parting_Si1–H4_Å": 1.76, "bonded": "Si to 3 Mo; H to 1 Mo (×3)"}, "top": {"eV_against_the_top_on_the_structures_mesh": 0.0, "parting_Si1–H4_Å": 1.76, "bonded": "Si to 3 Mo; H to 1 Mo (×3)"}, "after": {"eV_against_the_top_on_the_structures_mesh": -0.4, "parting_Si1–H4_Å": 3.23, "bonded": "Si to 3 Mo; H to 1 Mo (×2); H to 3 Mo"}}, "at_the_top": {"bonds_to_the_slab_Å": {"Si1–Mo(s)": [2.51, 2.52, 2.62], "H2–Mo(s)": [1.82], "H4–Mo(s)": [1.82], "H5–Mo(s)": [1.87]}, "own_bonds_Å": {"Si1–H2": 1.77, "Si1–H3": 1.49, "Si1–H4": 1.76, "Si1–H5": 1.7}, "bader_charge_e": -0.67, "bader_charges_e": {"Si1": 1.46, "H2": -0.48, "H3": -0.62, "H4": -0.49, "H5": -0.54}, "work_function_eV": {"clean": 4.84, "with_it": 4.72}, "d_band_centre_of_the_bonded_atoms_when_clean_eV": -0.21, "largest_move_of_a_slab_atom_Å": 0.12, "wavenumbers_cm-1": "138 181 285 326 360 562 583 655 894 959 1105 1401 1543 1561 2157", "structure_Å": "Si1 0.00 0.00 1.92; H2 1.11 1.38 1.81; H3 0.13 -0.09 3.40; H4 -0.90 -1.52 1.82; H5 -1.39 0.98 1.91; Mo(s) -0.49 -1.62 0.05; Mo(s) -1.50 1.06 0.05; Mo(s) 1.36 1.00 0.05"}}, "doubts": ["Some of these results are doubtful; see the notes after them."], "notes_on_the_results": {"doubts": ["On PET-MAD the molecule broke as it landed in 29 of 32 tries, so it probably also has a faster way to split than this one."]}, "run_times": ["a search for a fragment's poses with the learned potential PET-MAD (69 atoms): 153 s on 16 vCPUs (AMD EPYC).", "a search for a step's saddles with the learned potential PET-MAD (69 atoms): 447 s on 16 vCPUs (AMD EPYC).", "rev-vdW-DF2 search for a saddle and its ends in our DFT code, with the learned potential PET-MAD choosing the steps (69 atoms): 288 s on 16 vCPUs (AMD EPYC).", "rev-vdW-DF2 relaxation of a slab in our DFT code (64 atoms): 29 s on 16 vCPUs (AMD EPYC).", "rev-vdW-DF2 single point on a slab in our DFT code, with a search for lower electronic states, 3 runs (64 to 69 atoms): 19 to 242 s each on 16 vCPUs (AMD EPYC).", "r²SCAN+rVV10 single point on a slab in our DFT code, with a search for lower electronic states, 2 runs (64 to 69 atoms): 111 to 123 s each on 16 vCPUs (AMD EPYC).", "optB88-vdW single point on a slab in our DFT code, with a search for lower electronic states, 2 runs (64 to 69 atoms): 36 to 37 s each on 16 vCPUs (AMD EPYC).", "RPBE single point on a slab in our DFT code, with a search for lower electronic states, 2 runs (64 to 69 atoms): 32 to 33 s each on 16 vCPUs (AMD EPYC).", "rev-vdW-DF2 force constants of an adsorbate by finite differences in our DFT code (69 atoms): 296 s on 16 vCPUs (AMD EPYC)."]}